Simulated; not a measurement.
{"material": "amorphous Si₀.₇Sc₀.₃O₁.₈₅ on Si", "family": "amorphous insulators on silicon, germanium and other cubic channels", "design": {"channel": "Si", "host": "Si", "guest": "Sc", "share": 0.3, "nitrogen": 0}, "what": "one periodic stack of amorphous Si₀.₇Sc₀.₃O₁.₈₅ and Si(001), with two interfaces", "formula": "Sc14O101Si120", "method": "A stack is periodic, with two abrupt interfaces on Si(001), and has no native oxide, interlayer, hydrogen or fixed charge. The insulator has just enough extra anions to take the electrons of the faces' cut bonds. The insulator was melted and quenched between the faces by the learned potential PET-MAD, with every mass set to 25 u, under restraints that keep the channel whole, its back bonds free of anions, the anions apart and the film unpolarised. Then r²SCAN relaxed it for up to about eight steps at one k-point, with the channel's inner planes held, and lined up the two sides by the potentials at their atoms. The insulator's edges are medians over 6 cells of the glass alone, which PET-MAD quenched and r²SCAN relaxed. They are from PBE0 with 1/ε∞ of exact exchange, in one snapshot of PET-MAD's zero-point and 300 K vibrations. The channel's edges are HSE06's at r²SCAN's lattice, with the valence edge raised as spin–orbit coupling raises r²SCAN's. The code is our DFT code, but for the channel's lattice and spin–orbit shift and the glass's ε∞, which are VASP's.", "check_against_measurements": {"summary": "This method failed its check, against internal photoemission from one group on 12 channels and photoemission from seven groups on silicon. Between channels, a change in the insulator's conduction edge over the channel's valence edge was 0.68 eV off (root mean square), where 0.5 was allowed and predicting no change gives 0.70. A change of insulator was 0.69 eV off for electrons, against 0.64, and 0.87 for holes, against 0.92. Without silica, both were about twice as far off as predicting no change. Against internal photoemission, the conduction edges of insulators other than silica lay 0.5 eV too low on silicon, on average, and 0.5 eV too high on germanium. Barriers for holes were 0.7 eV too high on average, and Al₂O₃'s and HfO₂'s on silicon 0.9 to 2.3 eV too high. Nine of the alloy channels weren't compared, SiGe among them. The channel's gap, which the barrier for electrons subtracts, is unchecked, as are the density, the permittivity and the bonds.", "properties": {}}, "caveats": ["The potential feels no long-range field, and it sets where the ions near the interface end up, and so the interface's dipole. Melting eight pairs again in r²SCAN moved their mean barriers by up to 0.7 eV, and the standard errors leave that out.", "A stack has a gap if r²SCAN gives it over 0.3 eV at its one k-point. The others are averaged in, and the mean is unsound if they are the majority.", "By our own rule, a cell is partly crystallised if its cations' strongest Bragg peak is over half a perfect crystal's. Glassy ones have 0.15 to 0.4 of it, and some lie between.", "The hybrid's gaps of these glasses can miss those of real films by about 2 eV either way. Silica's is 9.9 eV against a measured 8.9 (Afanas'ev and Stesmans, 2000)."], "against_photoemission": "This very pair wasn't compared. In the check's SiO₂ on Si, the insulator's conduction edge over the channel's valence edge is 0.11 eV below the median of 3 series of measurements (whose values span 0.2 eV), and the barrier for holes is 1.13 eV above the median of 5 series of measurements (whose values span 0.5 eV). This design may miss by another amount.", "this_stack": {"electron_barrier_ev": 1.714, "hole_barrier_ev": 5.422, "r2scan_gap_at_one_k_point_ev": 0.514}, "mean_of_all_stacks": {"electron_barrier_ev": 2.413, "hole_barrier_ev": 4.725, "percent_with_a_gap": 80.0}, "partly_crystallised": false, "strongest_bragg_peak_of_the_cations": 0.218, "mean_atom_of_the_channel_faces": {"bonds_to_insulator_anions": 2.062, "bonds_to_insulator_cations": 0.0, "bonds_along_the_face": 0.0, "share_with_under_four_bonds": 0.0}, "largest_force_left_ev_angstrom": 0.056, "quench_ps": 13.8, "structure_from_learned_potential": {"lattice_angstrom": [[10.88, 0.0, 0.0], [0.0, 10.88, 0.0], [0.0, 0.0, 33.026]], "sites_fractional": [["Si", 0.0216, 0.0191, 0.4135], ["Si", 0.2283, 0.2265, 0.4179], ["Si", 0.0153, 0.5245, 0.4163], ["Si", 0.2226, 0.7338, 0.4357], ["Si", 0.5141, 0.0196, 0.4096], ["Si", 0.7211, 0.2327, 0.4109], ["Si", 0.5345, 0.5318, 0.4095], ["Si", 0.7411, 0.727, 0.4062], ["Si", 0.1257, 0.3764, 0.376], ["Si", 0.3657, 0.1248, 0.372], ["Si", 0.1337, 0.8688, 0.3761], ["Si", 0.3716, 0.6398, 0.3769], ["Si", 0.6275, 0.3804, 0.3689], ["Si", 0.8771, 0.1292, 0.3733], ["Si", 0.6262, 0.8757, 0.3705], ["Si", 0.88, 0.6168, 0.3683], ["Si", 0.0016, 0.2547, 0.3315], ["Si", 0.2459, 0.9962, 0.3308], ["Si", 0.0044, 0.7537, 0.3311], ["Si", 0.2542, 0.5031, 0.3333], ["Si", 0.496, 0.2508, 0.3305], ["Si", 0.7541, 0.0016, 0.3303], ["Si", 0.4963, 0.751, 0.3306], ["Si", 0.7529, 0.498, 0.3276], ["Si", 0.125, 0.125, 0.2882], ["Si", 0.375, 0.375, 0.2882], ["Si", 0.125, 0.625, 0.2882], ["Si", 0.375, 0.875, 0.2882], ["Si", 0.625, 0.125, 0.2882], ["Si", 0.875, 0.375, 0.2882], ["Si", 0.625, 0.625, 0.2882], ["Si", 0.875, 0.875, 0.2882], ["Si", 0.0, 0.0, 0.2471], ["Si", 0.25, 0.25, 0.2471], ["Si", 0.0, 0.5, 0.2471], ["Si", 0.25, 0.75, 0.2471], ["Si", 0.5, 0.0, 0.2471], ["Si", 0.75, 0.25, 0.2471], ["Si", 0.5, 0.5, 0.2471], ["Si", 0.75, 0.75, 0.2471], ["Si", 0.125, 0.375, 0.2059], ["Si", 0.375, 0.125, 0.2059], ["Si", 0.125, 0.875, 0.2059], ["Si", 0.375, 0.625, 0.2059], ["Si", 0.625, 0.375, 0.2059], ["Si", 0.875, 0.125, 0.2059], ["Si", 0.625, 0.875, 0.2059], ["Si", 0.875, 0.625, 0.2059], ["Si", 0.0, 0.25, 0.1647], ["Si", 0.25, 0.0, 0.1647], ["Si", 0.0, 0.75, 0.1647], ["Si", 0.25, 0.5, 0.1647], ["Si", 0.5, 0.25, 0.1647], ["Si", 0.75, 0.0, 0.1647], ["Si", 0.5, 0.75, 0.1647], ["Si", 0.75, 0.5, 0.1647], ["Si", 0.125, 0.125, 0.1235], ["Si", 0.375, 0.375, 0.1235], ["Si", 0.125, 0.625, 0.1235], ["Si", 0.375, 0.875, 0.1235], ["Si", 0.625, 0.125, 0.1235], ["Si", 0.875, 0.375, 0.1235], ["Si", 0.625, 0.625, 0.1235], ["Si", 0.875, 0.875, 0.1235], ["Si", 0.0008, 0.003, 0.0837], ["Si", 0.242, 0.2571, 0.0833], ["Si", 0.9982, 0.5074, 0.0817], ["Si", 0.2517, 0.7456, 0.0824], ["Si", 0.4997, 0.0027, 0.0839], ["Si", 0.7472, 0.2505, 0.0822], ["Si", 0.5035, 0.4974, 0.0807], ["Si", 0.7508, 0.7478, 0.0809], ["Si", 0.1294, 0.3921, 0.0407], ["Si", 0.3692, 0.1291, 0.0462], ["Si", 0.1261, 0.8767, 0.0444], ["Si", 0.3791, 0.6252, 0.0398], ["Si", 0.625, 0.368, 0.0375], ["Si", 0.8809, 0.1321, 0.0429], ["Si", 0.6248, 0.8809, 0.0426], ["Si", 0.876, 0.6244, 0.0367], ["Si", 0.9852, 0.2831, 0.0043], ["Si", 0.2704, 0.9845, 0.0057], ["Si", 0.9896, 0.7793, 0.0004], ["Si", 0.2809, 0.4827, 0.9955], ["Si", 0.4698, 0.2553, 0.0007], ["Si", 0.7761, 0.9832, 0.0053], ["Si", 0.4804, 0.7786, 0.0026], ["Si", 0.7671, 0.4764, 0.996], ["Si", 0.5656, 0.8829, 0.5781], ["O", 0.4773, 0.1661, 0.9615], ["O", 0.8806, 0.7547, 0.8498], ["Sc", 0.9287, 0.8444, 0.6943], ["O", 0.5549, 0.9017, 0.5291], ["O", 0.1003, 0.3267, 0.8142], ["O", 0.5966, 0.1354, 0.5053], ["O", 0.9144, 0.7506, 0.588], ["O", 0.1685, 0.4437, 0.507], ["O", 0.226, 0.8524, 0.6428], ["Si", 0.5211, 0.1692, 0.8414], ["O", 0.9325, 0.2338, 0.7603], ["Si", 0.4593, 0.6218, 0.6743], ["Si", 0.3142, 0.7659, 0.6124], ["Si", 0.1609, 0.9859, 0.6487], ["O", 0.2543, 0.5314, 0.949], ["Si", 0.7147, 0.2287, 0.6617], ["O", 0.7397, 0.2489, 0.7096], ["O", 0.7654, 0.9433, 0.8866], ["O", 0.7147, 0.8661, 0.8111], ["Si", 0.7978, 0.2416, 0.8616], ["O", 0.7396, 0.0941, 0.7724], ["O", 0.9737, 0.0107, 0.925], ["O", 0.5781, 0.1735, 0.6549], ["O", 0.437, 0.8394, 0.5979], ["O", 0.9598, 0.9746, 0.4589], ["O", 0.1781, 0.129, 0.8774], ["O", 0.239, 0.4521, 0.8694], ["O", 0.8204, 0.188, 0.5296], ["O", 0.5692, 0.4762, 0.5857], ["O", 0.4214, 0.7887, 0.8401], ["O", 0.8726, 0.8724, 0.9957], ["O", 0.4738, 0.7147, 0.7646], ["O", 0.1037, 0.6413, 0.4279], ["Si", 0.7814, 0.2296, 0.7552], ["Sc", 0.412, 0.3931, 0.8388], ["O", 0.6053, 0.0151, 0.5966], ["O", 0.7246, 0.3408, 0.7817], ["O", 0.509, 0.0202, 0.8403], ["O", 0.7691, 0.5813, 0.6175], ["O", 0.9149, 0.181, 0.8374], ["O", 0.3997, 0.5487, 0.7134], ["O", 0.9548, 0.3875, 0.5371], ["O", 0.279, 0.0793, 0.5355], ["O", 0.0195, 0.6243, 0.5191], ["O", 0.8866, 0.9834, 0.5837], ["Si", 0.011, 0.2147, 0.8012], ["O", 0.207, 0.6914, 0.8916], ["O", 0.7049, 0.5236, 0.9543], ["O", 0.2276, 0.6634, 0.7516], ["Si", 0.4883, 0.8313, 0.7313], ["Sc", 0.1418, 0.901, 0.9238], ["O", 0.1096, 0.8696, 0.7258], ["Sc", 0.342, 0.4728, 0.4778], ["O", 0.3727, 0.8798, 0.9933], ["O", 0.671, 0.7855, 0.5903], ["O", 0.7982, 0.3889, 0.8539], ["Si", 0.952, 0.24, 0.5452], ["Si", 0.724, 0.9475, 0.7686], ["O", 0.0644, 0.2296, 0.9673], ["Sc", 0.0331, 0.1965, 0.912], ["O", 0.723, 0.3582, 0.6384], ["Si", 0.6582, 0.4865, 0.6246], ["Si", 0.5829, 0.9934, 0.4916], ["O", 0.4391, 0.2303, 0.8785], ["O", 0.357, 0.6496, 0.6408], ["O", 0.9694, 0.4653, 0.4595], ["Si", 0.9338, 0.8655, 0.5578], ["O", 0.2465, 0.2666, 0.582], ["Sc", 0.2367, 0.2781, 0.5238], ["Si", 0.1611, 0.0289, 0.8409], ["O", 0.3702, 0.914, 0.7361], ["O", 0.7565, 0.2667, 0.4576], ["O", 0.4672, 0.2513, 0.8051], ["O", 0.2913, 0.6514, 0.4732], ["O", 0.0384, 0.5502, 0.8369], ["Sc", 0.0647, 0.7212, 0.8532], ["O", 0.6487, 0.3607, 0.5223], ["Si", 0.0935, 0.4244, 0.8528], ["Sc", 0.5913, 0.6183, 0.9208], ["O", 0.7415, 0.0319, 0.9596], ["O", 0.1904, 0.8477, 0.4693], ["O", 0.8301, 0.775, 0.4431], ["Si", 0.7526, 0.8246, 0.8579], ["O", 0.0982, 0.9108, 0.8622], ["O", 0.384, 0.0874, 0.6136], ["O", 0.8414, 0.8785, 0.7484], ["Si", 0.3941, 0.9278, 0.8491], ["O", 0.5728, 0.5375, 0.6613], ["O", 0.3458, 0.9507, 0.8951], ["Si", 0.9231, 0.08, 0.6181], ["O", 0.6502, 0.7243, 0.8721], ["Si", 0.3638, 0.6075, 0.7561], ["O", 0.6669, 0.1872, 0.8498], ["Sc", 0.1697, 0.7207, 0.521], ["Si", 0.1018, 0.739, 0.7494], ["Si", 0.5337, 0.3696, 0.5533], ["O", 0.5833, 0.4713, 0.8372], ["O", 0.4926, 0.4593, 0.4491], ["O", 0.6384, 0.6322, 0.4245], ["O", 0.1579, 0.0505, 0.6049], ["Si", 0.7174, 0.4473, 0.8162], ["O", 0.0643, 0.1776, 0.5196], ["O", 0.9754, 0.6822, 0.7301], ["Sc", 0.1394, 0.0094, 0.4994], ["O", 0.3822, 0.5338, 0.7979], ["Sc", 0.2246, 0.0056, 0.7413], ["O", 0.4784, 0.9773, 0.4565], ["O", 0.0269, 0.3616, 0.8901], ["O", 0.846, 0.8519, 0.519], ["O", 0.406, 0.3922, 0.5292], ["Sc", 0.5272, 0.6569, 0.8248], ["O", 0.4297, 0.5628, 0.8908], ["O", 0.7124, 0.966, 0.4686], ["O", 0.8763, 0.375, 0.9872], ["O", 0.208, 0.0641, 0.687], ["O", 0.5311, 0.7288, 0.9599], ["O", 0.377, 0.3691, 0.9878], ["O", 0.2439, 0.7163, 0.5739], ["Si", 0.7885, 0.7276, 0.6137], ["O", 0.0037, 0.9881, 0.6532], ["O", 0.9637, 0.2039, 0.5938], ["O", 0.0609, 0.7758, 0.957], ["O", 0.829, 0.1828, 0.9065], ["O", 0.2829, 0.2857, 0.4592], ["Si", 0.706, 0.2379, 0.5027], ["O", 0.8143, 0.1257, 0.648], ["O", 0.61, 0.1338, 0.4153], ["O", 0.8085, 0.7876, 0.6582], ["Sc", 0.3563, 0.1189, 0.9206], ["O", 0.2857, 0.9826, 0.8179], ["O", 0.5078, 0.7574, 0.6898], ["Si", 0.2707, 0.1223, 0.5836], ["Si", 0.282, 0.5675, 0.902], ["O", 0.1318, 0.1108, 0.4347], ["Si", 0.8384, 0.8912, 0.4725], ["O", 0.6048, 0.914, 0.743], ["O", 0.2249, 0.0313, 0.9603], ["Si", 0.0232, 0.4833, 0.506], ["O", 0.5308, 0.2438, 0.5797], ["O", 0.0552, 0.7659, 0.7951], ["O", 0.0978, 0.0898, 0.7986], ["Si", 0.8276, 0.0324, 0.9202], ["Sc", 0.8709, 0.7166, 0.7849], ["O", 0.75, 0.5818, 0.7981], ["Si", 0.5249, 0.1317, 0.6109], ["O", 0.0715, 0.8857, 0.5399]]}, "structure_after_r2scan": {"lattice_angstrom": [[10.88, 0.0, 0.0], [0.0, 10.88, 0.0], [0.0, 0.0, 33.026]], "sites_fractional": [["Si", 0.0216, 0.0171, 0.4106], ["Si", 0.2304, 0.2216, 0.4151], ["Si", 0.0176, 0.5203, 0.4136], ["Si", 0.2274, 0.729, 0.4297], ["Si", 0.5164, 0.016, 0.4072], ["Si", 0.7216, 0.2299, 0.4087], ["Si", 0.536, 0.5273, 0.4074], ["Si", 0.7415, 0.7227, 0.404], ["Si", 0.1274, 0.373, 0.3746], ["Si", 0.3666, 0.1204, 0.3705], ["Si", 0.1317, 0.8658, 0.375], ["Si", 0.3724, 0.6361, 0.3768], ["Si", 0.6282, 0.3779, 0.3675], ["Si", 0.8772, 0.1285, 0.3722], ["Si", 0.628, 0.8727, 0.3692], ["Si", 0.8807, 0.613, 0.3669], ["Si", 0.0017, 0.2537, 0.3305], ["Si", 0.2439, 0.9941, 0.3298], ["Si", 0.0033, 0.7521, 0.33], ["Si", 0.2544, 0.5025, 0.3325], ["Si", 0.496, 0.249, 0.3297], ["Si", 0.7537, 0.0009, 0.3295], ["Si", 0.4958, 0.7494, 0.3302], ["Si", 0.7519, 0.4968, 0.3265], ["Si", 0.125, 0.125, 0.2882], ["Si", 0.375, 0.375, 0.2882], ["Si", 0.125, 0.625, 0.2882], ["Si", 0.375, 0.875, 0.2882], ["Si", 0.625, 0.125, 0.2882], ["Si", 0.875, 0.375, 0.2882], ["Si", 0.625, 0.625, 0.2882], ["Si", 0.875, 0.875, 0.2882], ["Si", 0.0, 0.0, 0.2471], ["Si", 0.25, 0.25, 0.2471], ["Si", 0.0, 0.5, 0.2471], ["Si", 0.25, 0.75, 0.2471], ["Si", 0.5, 0.0, 0.2471], ["Si", 0.75, 0.25, 0.2471], ["Si", 0.5, 0.5, 0.2471], ["Si", 0.75, 0.75, 0.2471], ["Si", 0.125, 0.375, 0.2059], ["Si", 0.375, 0.125, 0.2059], ["Si", 0.125, 0.875, 0.2059], ["Si", 0.375, 0.625, 0.2059], ["Si", 0.625, 0.375, 0.2059], ["Si", 0.875, 0.125, 0.2059], ["Si", 0.625, 0.875, 0.2059], ["Si", 0.875, 0.625, 0.2059], ["Si", 0.0, 0.25, 0.1647], ["Si", 0.25, 0.0, 0.1647], ["Si", 0.0, 0.75, 0.1647], ["Si", 0.25, 0.5, 0.1647], ["Si", 0.5, 0.25, 0.1647], ["Si", 0.75, 0.0, 0.1647], ["Si", 0.5, 0.75, 0.1647], ["Si", 0.75, 0.5, 0.1647], ["Si", 0.125, 0.125, 0.1235], ["Si", 0.375, 0.375, 0.1235], ["Si", 0.125, 0.625, 0.1235], ["Si", 0.375, 0.875, 0.1235], ["Si", 0.625, 0.125, 0.1235], ["Si", 0.875, 0.375, 0.1235], ["Si", 0.625, 0.625, 0.1235], ["Si", 0.875, 0.875, 0.1235], ["Si", 0.0005, 0.0028, 0.0832], ["Si", 0.2434, 0.2559, 0.0829], ["Si", 0.9987, 0.5069, 0.0813], ["Si", 0.2502, 0.7461, 0.082], ["Si", 0.4997, 0.0019, 0.0835], ["Si", 0.7475, 0.2498, 0.0818], ["Si", 0.5025, 0.4971, 0.0802], ["Si", 0.751, 0.7473, 0.0805], ["Si", 0.1289, 0.3896, 0.0399], ["Si", 0.3688, 0.1269, 0.0452], ["Si", 0.1234, 0.8751, 0.043], ["Si", 0.3764, 0.6241, 0.0388], ["Si", 0.6238, 0.3671, 0.0369], ["Si", 0.8794, 0.13, 0.0416], ["Si", 0.6225, 0.8781, 0.0418], ["Si", 0.875, 0.6231, 0.0357], ["Si", 0.9841, 0.2817, 0.0033], ["Si", 0.2698, 0.9816, 0.0051], ["Si", 0.9854, 0.7787, 0.9988], ["Si", 0.2802, 0.4799, 0.9947], ["Si", 0.4695, 0.2543, 0.0], ["Si", 0.7727, 0.9807, 0.0045], ["Si", 0.4774, 0.7768, 0.0013], ["Si", 0.7672, 0.4733, 0.9957], ["Si", 0.5706, 0.8734, 0.5752], ["O", 0.4782, 0.1695, 0.9591], ["O", 0.8732, 0.7569, 0.8446], ["Sc", 0.9262, 0.8399, 0.6936], ["O", 0.5585, 0.8926, 0.5263], ["O", 0.088, 0.3269, 0.8123], ["O", 0.5985, 0.1284, 0.5031], ["O", 0.9213, 0.7416, 0.5848], ["O", 0.1703, 0.4358, 0.504], ["O", 0.2293, 0.8425, 0.6389], ["Si", 0.5082, 0.1676, 0.8388], ["O", 0.9265, 0.2315, 0.7578], ["Si", 0.46, 0.6143, 0.6723], ["Si", 0.3186, 0.7548, 0.6091], ["Si", 0.1641, 0.9757, 0.6454], ["O", 0.2552, 0.5267, 0.947], ["Si", 0.7157, 0.22, 0.6584], ["O", 0.7384, 0.239, 0.7063], ["O", 0.7574, 0.936, 0.8859], ["O", 0.6955, 0.8701, 0.8108], ["Si", 0.7833, 0.2394, 0.8598], ["O", 0.7378, 0.0848, 0.7685], ["O", 0.9625, 0.0148, 0.9235], ["O", 0.5797, 0.1635, 0.6514], ["O", 0.4441, 0.8265, 0.5957], ["O", 0.9626, 0.9695, 0.4563], ["O", 0.1612, 0.1316, 0.8762], ["O", 0.2278, 0.4481, 0.8676], ["O", 0.8229, 0.1804, 0.5269], ["O", 0.5686, 0.4683, 0.5838], ["O", 0.4041, 0.7924, 0.8382], ["O", 0.8683, 0.8712, 0.9918], ["O", 0.4707, 0.7065, 0.7639], ["O", 0.1047, 0.6377, 0.4246], ["Si", 0.7761, 0.2218, 0.7523], ["Sc", 0.3999, 0.3902, 0.8357], ["O", 0.6077, 0.0068, 0.5932], ["O", 0.7146, 0.3304, 0.7786], ["O", 0.4972, 0.0196, 0.8365], ["O", 0.7732, 0.5723, 0.6133], ["O", 0.8997, 0.1812, 0.8349], ["O", 0.4056, 0.5377, 0.7116], ["O", 0.9571, 0.3804, 0.5341], ["O", 0.282, 0.0704, 0.5319], ["O", 0.0239, 0.6184, 0.5159], ["O", 0.8933, 0.9741, 0.5809], ["Si", 0.9995, 0.2137, 0.8], ["O", 0.2014, 0.6845, 0.8887], ["O", 0.7043, 0.5209, 0.9534], ["O", 0.2309, 0.6629, 0.7429], ["Si", 0.4845, 0.824, 0.7308], ["Sc", 0.1286, 0.9101, 0.9244], ["O", 0.1065, 0.8703, 0.7241], ["Sc", 0.3441, 0.4666, 0.4744], ["O", 0.3712, 0.8788, 0.99], ["O", 0.6788, 0.7786, 0.587], ["O", 0.782, 0.3861, 0.8517], ["Si", 0.9552, 0.2326, 0.5418], ["Si", 0.7189, 0.938, 0.7673], ["O", 0.0636, 0.2317, 0.9652], ["Sc", 0.0185, 0.2011, 0.9113], ["O", 0.7225, 0.3512, 0.6359], ["Si", 0.6605, 0.4806, 0.6219], ["Si", 0.5859, 0.9865, 0.4891], ["O", 0.4276, 0.2296, 0.8759], ["O", 0.3586, 0.6387, 0.6382], ["O", 0.971, 0.4604, 0.4568], ["Si", 0.9409, 0.8568, 0.5546], ["O", 0.2471, 0.2558, 0.5786], ["Sc", 0.2397, 0.2709, 0.5202], ["Si", 0.1481, 0.0304, 0.8402], ["O", 0.3676, 0.9087, 0.7367], ["O", 0.757, 0.2628, 0.4556], ["O", 0.4538, 0.2491, 0.8022], ["O", 0.2917, 0.6435, 0.4693], ["O", 0.0276, 0.5517, 0.8342], ["Sc", 0.0598, 0.7219, 0.8526], ["O", 0.6508, 0.3535, 0.5207], ["Si", 0.081, 0.4254, 0.8509], ["Sc", 0.589, 0.612, 0.921], ["O", 0.7317, 0.0298, 0.9589], ["O", 0.1966, 0.8424, 0.4653], ["O", 0.8321, 0.77, 0.4406], ["Si", 0.7434, 0.8212, 0.8552], ["O", 0.0895, 0.9101, 0.8614], ["O", 0.3854, 0.0763, 0.6098], ["O", 0.8368, 0.8642, 0.7489], ["Si", 0.3813, 0.9324, 0.8477], ["O", 0.5786, 0.5381, 0.6585], ["O", 0.3368, 0.9589, 0.8935], ["Si", 0.9278, 0.0726, 0.6149], ["O", 0.6434, 0.7171, 0.8694], ["Si", 0.3615, 0.6005, 0.7532], ["O", 0.654, 0.1841, 0.8468], ["Sc", 0.1761, 0.7133, 0.5162], ["Si", 0.1052, 0.7371, 0.7466], ["Si", 0.5342, 0.362, 0.551], ["O", 0.5717, 0.4699, 0.8294], ["O", 0.4961, 0.4525, 0.4471], ["O", 0.6377, 0.6301, 0.4224], ["O", 0.1594, 0.0402, 0.6016], ["Si", 0.7084, 0.4411, 0.8119], ["O", 0.067, 0.1706, 0.5162], ["O", 0.9795, 0.6788, 0.7274], ["Sc", 0.1436, 0.0, 0.4947], ["O", 0.3616, 0.53, 0.7956], ["Sc", 0.2242, 0.005, 0.739], ["O", 0.4816, 0.9712, 0.454], ["O", 0.0101, 0.3641, 0.8875], ["O", 0.851, 0.8454, 0.5163], ["O", 0.4077, 0.3845, 0.5266], ["Sc", 0.5044, 0.6548, 0.8276], ["O", 0.4232, 0.5607, 0.8857], ["O", 0.7161, 0.9614, 0.4663], ["O", 0.8749, 0.3715, 0.9846], ["O", 0.2135, 0.0538, 0.6835], ["O", 0.5264, 0.725, 0.958], ["O", 0.3761, 0.3668, 0.9855], ["O", 0.2512, 0.7073, 0.5698], ["Si", 0.7954, 0.7186, 0.6103], ["O", 0.0067, 0.9814, 0.6507], ["O", 0.9674, 0.1964, 0.5904], ["O", 0.0535, 0.776, 0.9542], ["O", 0.8135, 0.18, 0.9043], ["O", 0.2875, 0.2783, 0.4566], ["Si", 0.7076, 0.2312, 0.5005], ["O", 0.817, 0.1191, 0.6441], ["O", 0.6101, 0.1315, 0.4133], ["O", 0.816, 0.7768, 0.6552], ["Sc", 0.3497, 0.124, 0.9218], ["O", 0.2731, 0.9872, 0.8167], ["O", 0.4996, 0.7512, 0.6888], ["Si", 0.2721, 0.1122, 0.5799], ["Si", 0.276, 0.5623, 0.8999], ["O", 0.1332, 0.107, 0.4317], ["Si", 0.8418, 0.886, 0.47], ["O", 0.6042, 0.9051, 0.7392], ["O", 0.2213, 0.0329, 0.9599], ["Si", 0.0256, 0.477, 0.5031], ["O", 0.5305, 0.2353, 0.5768], ["O", 0.0646, 0.7575, 0.7931], ["O", 0.0836, 0.0879, 0.7979], ["Si", 0.8154, 0.03, 0.9191], ["Sc", 0.8786, 0.6982, 0.7827], ["O", 0.7583, 0.568, 0.793], ["Si", 0.5257, 0.1221, 0.6075], ["O", 0.0773, 0.8776, 0.5361]]}, "definitions": "The barrier for holes is the channel's valence edge less the insulator's, and that for electrons is the insulator's conduction edge less the channel's. By our own rule, the glass's valence edge passes over one filled level for every 20 anions, which in oxides usually puts it 0.2 to 0.7 eV under the highest, and with nitrogen can put it further. Its conduction edge passes over up to as many empty levels that are spread over fewer than ten atoms.", "run_times": ["r²SCAN and HSE06 on the channel's crystal in our DFT code (8 atoms): 26 s on 16 vCPUs (Intel Xeon).", "melt, quench and vibrations of the glass with PET-MAD, 6 runs (114 atoms): 978 to 2,525 s each on 4 vCPUs (AMD EPYC, Intel Xeon).", "r²SCAN relaxation of the glass in our DFT code, 6 runs (114 atoms): 125 to 663 s each on 16 vCPUs (AMD EPYC, Intel Xeon).", "levels of the glass in our DFT code, once with HSE06 and twice with dielectric-dependent PBE0, 6 runs (114 atoms): 268 to 544 s each on 16 vCPUs (AMD EPYC, Intel Xeon).", "melt and quench of the insulator on the channel with PET-MAD, 10 runs (235 atoms): 844 to 1,925 s each on 16 vCPUs (AMD EPYC, Intel Xeon).", "r²SCAN relaxation of the stack in our DFT code, 10 runs (235 atoms): 101 to 236 s each on 16 vCPUs (AMD EPYC, Intel Xeon)."]}